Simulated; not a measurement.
{"formula": "Ba2ZnSi2O7", "space_group": "C2/c", "property": "point defect", "of": {"defect": "P on Si's site"}, "method": {"name": "r²SCAN supercell at one k-point, searched from several starting structures in PBEsol, corrected for its size, and set against HSE06's band edges", "program": "VASP 6.6.1, with our DFT code for the band edges and the permittivity, and pydefect 0.10.1 for the correction"}, "notes": ["Charges from +1 to −1 were calculated, in a supercell of 72 atoms whose images lie 9.6 Å apart. There, at one mean-value k-point, away from Γ, VASP relaxed twelve defect structures with PBEsol, and then, with r²SCAN, the best at each charge that the defect held. A relaxation stops, often at its first step in the second functional, once it is predicted to gain under 4 meV more in the first or 8 meV in the second, and that gain is counted. One that runs out of steps may have up to 50 meV left. The size correction (after Kumagai and Oba) uses a static permittivity of 7.6 to 9.8 by axis.", "The remaining notes are on the crystal's structure and ground state.", "The gap in r²SCAN is typically 20 to 30% too narrow, by our tests."], "caution": "Some of these results are doubtful; see the notes after them.", "values": {"host_band_gap_eV": 5.92, "stable_charges": [1, -1], "transition_levels": [{"charges": "+1/-1", "above_valence_band_eV": 5.08, "below_conduction_band_eV": 0.83}], "formation_energy_with_fermi_level_at_valence_band_top_eV": {"+1": -2.87, "-1": 7.3}, "formation_energy_with_fermi_level_in_mid_gap_eV": 0.09, "growth_for_these_energies": {"favours_the_defect": "most", "chemical_potentials_from_elements_at_0_K_eV": {"P": -1.22, "Si": -2.32}, "in_equilibrium_with": ["elemental Zn", "solid Ba₃(PO₄)₂ from the Materials Project", "solid BaSi₂O₅ from the Materials Project", "solid BaZn₂Si₂O₇ from the Materials Project"]}}, "structure": {"cell": {"a": 8.44, "b": 10.74, "c": 8.448, "beta": 111.07}, "sites": [["Ba", "8f", 0.2263, 0.0424, 0.4738], ["Zn", "4e", 0, 0.7416, 0.25], ["Si", "8f", 0.1141, 0.2816, 0.1371], ["O", "4e", 0, 0.3333, 0.25], ["O", "8f", 0.0286, 0.3525, 0.9555], ["O", "8f", 0.1093, 0.1323, 0.1322], ["O", "8f", 0.199, 0.1573, 0.7649]], "relaxed_in": "r²SCAN", "starting_structure": "a measured one from the Crystallography Open Database"}, "ground_state": {"method": "r²SCAN", "program": "our DFT code", "energy_above_hull_meV_per_atom": 0, "magnetic_order": "none"}, "notes_on_the_results": {"notes": ["Aligned by the mean electrostatic potential, HSE06's valence-band top lies 0.87 eV below r²SCAN's, and its conduction-band bottom 0.30 eV above r²SCAN's, whose gap is 4.74 eV with the supercell's settings. Unless it is said below, a deep level stays put while those edges move, so its depth changes by that edge's shift.", "The level (+1/−1) takes more than one electron at once (negative U), and there the charge 0 lies 0.19 eV higher with its electron self-trapped (and its self-interaction taken out).", "At a charge of +1, it has 4 O at 1.51 to 1.59 Å, where Si had 4 O at 1.60 to 1.68 Å. At a charge of −1, it has 3 O at 1.57 to 1.60 Å, where Si had 4 O at 1.60 to 1.68 Å (of which 1 O is now 3.00 Å away), and lies 1.1 Å off the site.", "The following capture's numbers are only for information, and aren't settled, since one of its two states is never stable. At a charge of 0 the defect can capture a hole from the valence-band top, which frees 5.27 eV. The atoms then move, by 3.4 amu^½ Å in mass-weighted distance, and give 2.85 eV to phonons, so the emission peaks at 2.42 eV. Of that relaxation, 0.39 eV is the correction for the cell's size, mostly for the ions' polarisation beyond it. The motion and its forces are only those within the cell. By the forces that set off that motion, the phonons' mean energy is 69 meV, and so the Huang–Rhys factor is 42. That makes the band 1.04 eV wide at half its height in the cold, and 1.12 eV at 300 K. The two states' parabolas cross 0.51 eV up, which is the classical barrier to capture without light. Any error in HSE06's gap passes into these energies. This capture is at the level (+1/0), 5.27 eV above the valence-band top and 0.64 eV below the conduction-band bottom. That isn't among the levels above, since the state at a charge of 0 misses being stable by 0.19 eV where it comes nearest. In that state the electron traps itself. 26% of its orbital is on one P, with 58% in all on three O nearby. The P's 4 bonds to O, of 1.51 to 1.59 Å, lengthen by between 0.06 and 0.13 Å. The P moves 0.29 Å relative to those neighbours.", "With the Fermi level at the valence-band top, the formation energy is 2.40 eV at a charge of 0. By these runs that charge is never stable.", "O₂ is taken as no richer than at 1000 K and 1 bar, and all else is at 0 K. With the Fermi level less than 2.87 eV above the valence-band top its energy is below zero, so it would form until it had pushed the Fermi level back.", "Only the nearest neighbours are listed, so longer bonds may be left out. HSE06 often makes so wide a gap too narrow, by a few tenths of an eV or, in the widest, by over 2 eV, so levels may lie further from one edge or both than is given, and one just inside the true gap may be missed. The edges' error also passes into the formation energies of charged states, and of those with a shallow or localised carrier."], "on_the_method": {"known_error": "Twenty donors' levels were 0.15 eV from measured ones on average, but the seven deeper than 0.1 eV were 0.4 off and the worst 1.4; formation energies were 0.5 eV off for Schottky and Frenkel pairs, nearly all in halides, and a like calculation of neutral oxygen vacancies was 0.8 eV off."}}, "run_times": {"this_property": ["Our DFT code, r²SCAN single point (24 atoms, 30 k-points): 13 s on 4 vCPUs (AMD EPYC).", "Our DFT code, HSE06 single point with band energies (24 atoms, 18 k-points, bands at 1 k-point): 77 s on 16 vCPUs (AMD EPYC).", "Our DFT code, r²SCAN single point with band energies (24 atoms, 63 k-points, bands at 4 k-points): 9 s on 16 vCPUs (AMD EPYC).", "Our DFT code, r²SCAN DFPT Γ-point phonons, permittivity and Born charges with their ground state (24 atoms, 30 k-points, further k-points of its own for the field's response): 55 s on 16 vCPUs (Intel Xeon).", "pydefect, finite-size charge corrections, 21 runs: 2 to 5 s each on 4 vCPUs (AMD EPYC), summing to 67 s.", "Its runs, timed or not, include those on the perfect crystal, and any on an element, but not those behind its hull of competing phases."]}}